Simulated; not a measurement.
{"formula": "SeIBr", "space_group": "Cm", "property": "relaxed structure and formation energy", "method": {"name": "r²SCAN+rVV10", "program": "dft", "known_error": "On crystals of molecules or chains in our tests, it missed measured formation enthalpies by 0.07 eV per atom and volumes by 3% on average. Its competing phases and elements may have used any of our builds. Put on one zero, their energies agreed within 0.13 meV per atom in nine of ten, but about one magnetic run in fifty ended in another state."}, "notes": ["The values with spin–orbit coupling rest on a further run, with no atom moved. All the others leave it out.", "The hull is built from a list of measured and predicted phases of these elements, in the same method. Most of those were relaxed by a learned potential and then loosely by DFT, which in a few left the potential's cell as it was.", "A label such as Se1 counts that element's sites, in the structure's order."], "caution": "Some of these results are doubtful; see the notes after them.", "values": {"formation_energy_eV_per_atom": -0.042, "energy_above_hull_meV_per_atom": 25, "cohesive_energy_eV_per_atom": 1.92, "band_gap_eV": 0.92, "gap_is_direct": false, "least_direct_gap_eV": 0.98, "density_g_per_cm3": 4.34, "volume_Å3_per_atom": 36.48, "magnetic_order": "none", "formation_energy_with_spin_orbit_eV_per_atom": -0.046, "band_gap_with_spin_orbit_eV": 0.95, "least_direct_gap_with_spin_orbit_eV": 0.99, "dimensions_of_bonding": 1, "is_polar": true, "nearest_neighbours_Å": {"Se–Br": 2.35, "Se–Se": 2.35, "Se–I": 2.62, "I–Br": 2.94}, "neighbours": {"Se1": "1 Se at 2.35 Å and 2 I at 2.62 Å", "Se2": "1 Se at 2.35 Å and 2 Br at 2.35 and 3.03 Å", "I": "1 Se at 2.62 Å and 1 Br at 2.94 Å (Se–I–Br 172°)", "Br1": "1 Se at 2.35 Å", "Br2": "2 I at 2.94 Å and 1 Se at 3.03 Å"}, "lowest_mixture_of_other_formulas": [{"formula": "I7Br", "space_group": "Cm", "share_of_atoms": 0.381, "formation_energy_eV_per_atom": -0.033, "structure_is_from": "our own calculations"}, {"formula": "SeBr4", "space_group": "C2/c", "share_of_atoms": 0.357, "formation_energy_eV_per_atom": -0.154, "structure_is_by_analogy": true}, {"formula": "Se", "share_of_atoms": 0.262}], "energy_above_that_mixture_meV_per_atom": 25}, "structure": {"cell": {"a": 8.494, "b": 7.924, "c": 6.516, "beta": 93.52}, "sites": [["Se", "2a", 0, 0, 0], ["Se", "2a", 0.1103, 0, 0.6781], ["I", "4b", 0.1392, 0.2441, 0.2144], ["Br", "2a", 0.3821, 0, 0.7698], ["Br", "2a", 0.7714, 0, 0.5034]], "relaxed_in": "r²SCAN+rVV10", "before_relaxation": {"source": "a calculated one from the Open Quantum Materials Database", "space_group": "P1", "cell": {"a": 5.945, "b": 6.669, "c": 7.266, "alpha": 73.49, "beta": 80.3, "gamma": 80.59}, "sites": [["Se", "1a", 0, 0, 0], ["Se", "1a", 0.1442, 0.3144, 0.0055], ["I", "1a", 0.2167, 0.5426, 0.6433], ["I", "1a", 0.7661, 0.5374, 0.1226], ["Br", "1a", 0.3488, 0.8051, 0.2587], ["Br", "1a", 0.7209, 0.1612, 0.7839]]}}, "notes_on_the_results": {"notes": ["DFT reaches this structure both by itself and after a learned potential has taken the relaxation's first steps. No distortion of lower symmetry was looked for, except any that an order of spins or orbitals brings, so the crystal may be unstable against one.", "The crystal's relaxation began in space group P1 with 6 atoms in the primitive cell, and ended within 0.03 Å of the higher symmetry of space group Cm.", "The strongest bonds, judged by their lengths, form chains, and the shortest contact between those is Se–Br at 3.03 Å.", "The formation energy is relative to trigonal Se, solid I₂ and solid Br₂.", "Another structure of this formula, one from OQMD in space group P1, is level with the crystal, and has nearly the same volume.", "No moments survive from a start with parallel spins.", "The band gap is indirect, from the zone-boundary point k = (0, 0, 0.5) to a point near k = (0.53, 0, 0.28). The least direct gap lies at a point near k = (0.48, 0, 0.34). Here k is in the reciprocal axes of the conventional cell.", "At its size, the gap in r²SCAN+rVV10 is typically 20 to 40% too narrow, by our tests, and can be under half the real one."]}, "run_times": {"relaxation_and_ground_state": ["The learned potential PET-MAD, first guess at the structure, which DFT may not use (6 atoms): 13 s on 4 vCPUs (AMD EPYC).", "r²SCAN+rVV10 single point, 3 runs (6 atoms): from 10 s (60 k-points) to 21 s (48 k-points, spin-polarised) on 4 vCPUs, summing to 48 s.", "r²SCAN+rVV10 relaxation, 3 runs (6 atoms): from 8 s (48 k-points, 2 steps) to 23 s (48 k-points, 12 steps) on 16 vCPUs, summing to 46 s.", "r²SCAN+rVV10 relaxation, 2 runs (6 atoms): 20 s (36 k-points, 6 steps) and 22 s (24 k-points, 13 steps) on 4 vCPUs (AMD EPYC).", "r²SCAN+rVV10 single point with band energies, 2 runs (6 atoms, 108 k-points): 6 s (bands at 68 k-points) and 17 s (bands at 303 k-points) on 16 vCPUs.", "r²SCAN+rVV10 single point with band energies (6 atoms, 108 k-points, bands at 15 k-points): 16 s on 4 vCPUs (Intel Xeon).", "r²SCAN+rVV10+SOC single point with band energies (6 atoms, 60 k-points, bands at 15 k-points): 7 s on 16 vCPUs (AMD EPYC).", "Together these used 28 vCPU-minutes."]}}